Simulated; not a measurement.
{"material": "Au₅Sn on AlN(000-1)", "family": "contacts to nitride semiconductors", "design": {"semiconductor": "AlN", "face": "(000-1)", "contact": "Au5Sn"}, "name": "Au₅Sn on AlN(000-1)", "semiconductor": "AlN", "semiconductor_face": "(000-1)", "contact": "Au5Sn", "contact_structure": "relaxed from COD 1510571", "contact_space_group": "R32", "spin": "none, so any magnetic order is left out", "terminating_element": null, "segregated_element": null, "method": "Periodic cells of alternating semiconductor and contact, each with two interfaces and its own orientation of the contact, which takes the strain. The learned potential PET-MAD chose each cell's endings and arrangement. Our DFT code then relaxed all but the semiconductor's middle in r²SCAN (PAW, 480 eV). A barrier joins r²SCAN's Fermi level to the bulk's HSE06 band edges through the electrostatic potential in that middle, with spin–orbit coupling in the valence edge. It is the named face's, and the interface energy is the mean of that face's and the opposite one's. The interface energy is against the bulk semiconductor and the strained contact, whose strain energy is the learned potential's, at the chemical potentials given, which are in the middle of any range that is left free, and against the pure element for any added atoms. That with no reservoir has each cell at the potentials that favour it least, of those that the two crystals allow. A relaxation has settled once its forces are under 0.12 eV/Å and the next step promises under 0.03 eV, or once they are under 0.35 eV/Å and two steps have gained under 0.03 eV.", "check_against_measurements": {"summary": "This method failed its comparison with measurements on such contacts. Against published electron barriers of 13 contacts on GaN and AlN, it was 1.16 eV off (root mean square), though studies of n-type and p-type layers differ by more than that among themselves. Within one study, the difference between two contacts was 1.00 eV off, which is worse than the 0.42 eV of predicting none. AlGaN₂, BN, most compounds and interface energies are unchecked. That comparison came before the search was made to favour stoichiometric faces, and a rerun of most of its cases was still worse than predicting none. The calculated gaps of GaN and AlN are 3.15 and 5.61 eV, against a measured 3.43 (Liu et al., MRS Proceedings) and 6.02 (Physical Review B 82, 075208, 2010). So these values are this method's, and aren't known to be a real contact's.", "properties": {}}, "notes": ["with one cell, the barrier is that of the arrangement found, and another search could give a different one", "on this polar face the barrier is rough, as the potential's slope in the semiconductor's middle is followed in a straight line to the face", "every interface is clean and at 0 K; the search lets the outer 3 to 4 Å of each crystal mix, which for a reactive metal can take up most or all of the contact, as that may be only 11 Å thick", "the search is short and can miss the lowest arrangement, and the barriers have no image lowering or band bending", "the k-mesh is shifted to leave out the zone's centre, so states at a band's very edge aren't sampled; a negative barrier means that the Fermi level lies in the band, and its size is rough", "VASP supplied the band edges' small steps from the k-mesh to the true extrema, and the spin–orbit shift", "in choosing the cells, any more or less N than a stoichiometric face has was priced at whichever end of the semiconductor's range of chemical potentials favours it least", "the search could add or remove outer atoms, so the element that meets the contact needn't be the one that usually ends this face"], "electron_barrier_eV": 3.2, "hole_barrier_eV": 2.41, "hse06_band_gap_eV": 5.61, "interface_energy_J_per_m2": 1.38, "interface_energy_with_no_reservoir_J_per_m2": 1.43, "values_are": "means over the cells", "cells_without_a_result": 0, "barrier_standard_error_eV": 0.27, "barrier_standard_error_is": "from the 0.27 eV by which such a contact's cells usually scatter", "chemical_potentials_against_the_elements_eV": {"Al": -1.63, "N": -1.63, "Au": -0.02, "Sn": -0.09}, "cells": [{"contact_face": "(0001)", "contact_strains_percent": [5.0, 5.0], "area_angstrom2": 25.1, "formula": "Al27Au17N27Sn5", "electron_barrier_eV": 3.2, "hole_barrier_eV": 2.41, "interface_energy_J_per_m2": 1.38, "rough_electron_barrier_at_the_opposite_face_eV": 2.34, "k_mesh": [6, 6, 1], "largest_force_eV_per_angstrom": 0.11, "relaxation_settled": true, "thickest_mixed_layer_angstrom": 0.0, "contact_atoms": 22, "contact_atoms_over_3.6_angstrom_from_the_semiconductors": 16, "structure_from_the_learned_potential": {"lattice_angstrom": [[4.659, 2.69, 0.0], [-4.659, 2.69, 0.0], [-0.105, 1.832, 39.798]], "species": ["Au", "Au", "Au", "Sn", "Au", "Au", "Au", "Al", "Al", "Al", "N", "N", "N", "Al", "Al", "Al", "N", "N", "N", "Al", "Al", "Al", "N", "N", "N", "Al", "Al", "Al", "N", "N", "N", "Al", "Al", "Al", "N", "N", "N", "Al", "Al", "Al", "N", "N", "N", "Al", "Al", "Al", "N", "N", "N", "Al", "Al", "Al", "N", "N", "N", "Al", "Al", "Al", "N", "N", "N", "Sn", "Au", "Sn", "Au", "Au", "Au", "Au", "Sn", "Au", "Au", "Au", "Au", "Au", "Sn", "Au"], "cartesian_positions_angstrom": [[-0.021, 0.531, -15.669], [-2.003, 2.482, -15.697], [1.943, 2.493, -15.844], [0.017, 3.592, -14.153], [-2.082, 2.394, -12.727], [0.01, 0.632, -12.715], [2.103, 2.392, -12.741], [-1.574, 2.676, -10.238], [0.002, 0.027, -10.237], [1.576, 2.677, -10.239], [0.002, 3.586, -9.737], [-3.104, 3.588, -9.637], [-1.553, 0.896, -9.637], [0.001, 3.587, -7.758], [-3.106, 3.587, -7.722], [-1.553, 0.897, -7.721], [1.546, 2.694, -7.182], [-0.0, 5.371, -7.183], [-1.545, 2.695, -7.183], [-1.549, 2.692, -5.261], [0.0, -0.004, -5.261], [1.551, 2.691, -5.261], [1.552, 0.896, -4.696], [-1.553, 0.897, -4.696], [0.001, 3.586, -4.689], [1.553, 0.897, -2.781], [-1.553, 0.897, -2.781], [0.0, 3.586, -2.781], [-1.553, 2.69, -2.193], [0.0, 0.0, -2.193], [1.553, 2.69, -2.193], [-1.553, 2.69, -0.294], [0.0, 0.0, -0.294], [1.553, 2.69, -0.294], [1.553, 0.897, 0.294], [-1.553, 0.897, 0.294], [0.0, 3.586, 0.294], [1.553, 0.897, 2.193], [-1.553, 0.897, 2.193], [0.0, 3.586, 2.193], [-1.553, 2.69, 2.781], [0.0, 0.0, 2.781], [1.553, 2.69, 2.781], [-1.553, 2.689, 4.678], [0.002, -0.0, 4.678], [1.554, 2.691, 4.678], [1.554, 0.897, 5.275], [-1.552, 0.895, 5.278], [-0.001, 3.586, 5.276], [0.0, 3.586, 7.169], [1.553, 0.897, 7.167], [-1.552, 0.897, 7.171], [1.552, 2.688, 7.772], [-1.554, 2.692, 7.772], [-4.656, 2.689, 7.772], [1.565, 2.69, 9.664], [-1.555, 2.681, 9.665], [4.654, 2.695, 9.664], [-1.551, 0.896, 10.228], [-3.107, 3.585, 10.256], [0.002, 3.584, 10.243], [1.551, 0.905, 12.46], [-1.554, 0.895, 12.437], [0.001, 3.601, 12.428], [-1.46, 2.571, 14.793], [-0.142, 0.0, 14.824], [1.612, 2.85, 14.797], [-0.014, 3.565, 17.029], [1.571, 0.921, 16.994], [-1.577, 0.896, 17.229], [-1.535, 2.772, 19.389], [1.467, 2.687, 19.404], [0.115, 5.313, 19.31], [1.442, 0.911, 21.646], [-1.499, 0.869, 21.598], [-0.079, 3.69, 21.686]]}, "structure_relaxed_in_r2scan": {"lattice_angstrom": [[4.659, 2.69, 0.0], [-4.659, 2.69, 0.0], [0.068, 1.682, 39.743]], "species": ["Au", "Au", "Au", "Sn", "Au", "Au", "Au", "Al", "Al", "Al", "N", "N", "N", "Al", "Al", "Al", "N", "N", "N", "Al", "Al", "Al", "N", "N", "N", "Al", "Al", "Al", "N", "N", "N", "Al", "Al", "Al", "N", "N", "N", "Al", "Al", "Al", "N", "N", "N", "Al", "Al", "Al", "N", "N", "N", "Al", "Al", "Al", "N", "N", "N", "Al", "Al", "Al", "N", "N", "N", "Sn", "Au", "Sn", "Au", "Au", "Au", "Au", "Sn", "Au", "Au", "Au", "Au", "Au", "Sn", "Au"], "cartesian_positions_angstrom": [[-0.04, 0.549, -15.679], [-2.02, 2.493, -15.683], [1.924, 2.486, -15.951], [0.029, 3.597, -14.248], [-2.022, 2.424, -12.718], [0.006, 0.565, -12.726], [2.046, 2.419, -12.729], [-1.572, 2.669, -10.268], [0.007, 0.025, -10.272], [1.583, 2.673, -10.268], [0.006, 3.583, -9.733], [-3.1, 3.584, -9.63], [-1.547, 0.89, -9.627], [0.004, 3.583, -7.789], [-3.102, 3.584, -7.743], [-1.549, 0.892, -7.742], [1.548, 2.692, -7.17], [0.004, 5.367, -7.17], [-1.541, 2.692, -7.172], [-1.547, 2.69, -5.27], [0.002, -0.007, -5.269], [1.55, 2.69, -5.269], [1.555, 0.895, -4.686], [-1.551, 0.895, -4.686], [0.002, 3.585, -4.677], [1.553, 0.897, -2.781], [-1.553, 0.897, -2.781], [0.0, 3.586, -2.781], [-1.553, 2.69, -2.193], [0.0, 0.0, -2.193], [1.553, 2.69, -2.193], [-1.553, 2.69, -0.294], [0.0, 0.0, -0.294], [1.553, 2.69, -0.294], [1.553, 0.897, 0.294], [-1.553, 0.897, 0.294], [0.0, 3.586, 0.294], [1.553, 0.897, 2.193], [-1.553, 0.897, 2.193], [0.0, 3.586, 2.193], [-1.553, 2.69, 2.781], [0.0, 0.0, 2.781], [1.553, 2.69, 2.781], [-1.552, 2.693, 4.686], [0.001, 0.004, 4.686], [1.554, 2.693, 4.686], [1.554, 0.901, 5.266], [-1.552, 0.9, 5.267], [0.001, 3.59, 5.264], [0.002, 3.593, 7.171], [1.555, 0.905, 7.173], [-1.552, 0.904, 7.176], [1.552, 2.697, 7.751], [-1.55, 2.7, 7.748], [-4.655, 2.695, 7.748], [1.561, 2.707, 9.666], [-1.549, 2.696, 9.659], [4.655, 2.704, 9.659], [-1.549, 0.91, 10.184], [-3.103, 3.6, 10.211], [0.003, 3.599, 10.222], [1.534, 0.854, 12.438], [-1.535, 0.901, 12.406], [-0.072, 3.614, 12.456], [-1.631, 2.524, 14.862], [-0.165, 0.09, 14.934], [1.633, 2.729, 14.648], [0.081, 3.426, 16.889], [1.586, 0.978, 16.952], [-1.697, 0.772, 17.359], [-1.519, 2.931, 19.224], [1.381, 2.626, 19.571], [0.275, 5.223, 19.161], [1.412, 0.733, 21.691], [-1.367, 1.022, 21.354], [-0.284, 3.738, 21.679]]}}], "run_times": ["structure search with the learned potential PET-MAD (76 atoms): 427 s on 16 vCPUs (AMD EPYC).", "r²SCAN relaxation in our DFT code (76 atoms): 278 s on 16 vCPUs (Intel Xeon).", "r²SCAN single point in our DFT code (76 atoms): 119 s on 16 vCPUs (AMD EPYC)."]}